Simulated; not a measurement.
{"material": "amorphous SiO₂/largely crystalline HfO₂ with an oxide layer of 75% Ba and 25% Gd", "family": "dipole layers between amorphous silica and largely crystalline hafnia", "design": {"dopant": "Gd", "codopant": "Ba", "share": 75}, "added_cations_1e14_per_cm2": {"Ba": 5.44, "Gd": 1.81}, "method": "Learned potentials made this structure. NEP89 quenched the two films, and PET-MAD relaxed them, and then, with every mass set to 25 u, melted the middle of the stack at 5000 K, held it at 3200 K for 4.5 ps, cooled it to 1400 K in 9 ps and then to 100 K, and relaxed it. r²SCAN in VASP at 420 eV (PAW, Γ point, dipole correction) then relaxed it for up to 12 steps, towards 0.12 eV/Å. Atoms tagged 0 stayed where the potentials put them, and those tagged 2 moved as one body. A threshold shift is the vacuum step of a blank, which is the same stack with a layer of HfO₂, less this stack's. The learned potential is poor for open 4f shells, so it melted Y in place of Gd, and only the DFT relaxation tells the two apart. There Gd is trivalent, with its 4f electrons held in the core, so their levels are left out of the gap. Our DFT code has no PAW file of Eu, Gd or Yb with 4f in the core, so VASP calculated these cells. The undoped ones are our DFT code's.", "check_against_measurements": "This method missed its check: for six elements, differences between mean shifts were 0.32 V off, where 0.25 was allowed and predicting no change gives 0.44. That supports a large change's direction, and not its size. The other quantities are unchecked. No measured shift was compared for Ba. Measured with Gd alone, in other stacks: about −0.35 V from a cap of unknown dose, though +0.11 V without the gate's silicon overlayer (Caraveo-Frescas et al., Applied Physics Letters, 2012).", "limits": "There is no silicon channel, gate metal or fixed charge, and the layer was put at the interface by hand. The potentials have no explicit long-range electrostatics. PET-MAD's energies favour large dipoles more than r²SCAN's do, so it probably exaggerates differences between layers. The slab's free faces can set its gap. The melt's height is fixed by an assumed volume for each oxide, which the added thickness mostly repeats.", "note": "This is one small glass. Its step scatters from glass to glass by 0.6 to 1.2 V, depending on the layer, so only the mean of many is a prediction. A state's shares are of its weight inside VASP's PAW spheres, and another division would give other shares.", "zero_of_the_shifts": "The blank only adds HfO₂ to HfO₂, which should shift nothing, yet its vacuum step lies 0.26 ± 0.05 V from that of the stack with no layer, for an unknown cause. So the zero of these shifts is unsure by about that much, and those from the blank were mostly more negative than the measured ones.", "threshold_shift_of_all_cells_V": {"mean": -1.005, "standard_error": 0.079, "cells": 126, "mean_from_the_stack_with_no_layer": -0.74}, "r2SCAN": {"vacuum_step_hafnia_less_silica_eV": -1.753, "slab_gap_eV": 3.298, "highest_filled_state_shares": {"O": 0.98, "Si": 0.01, "Hf": 0.0, "Ba": 0.01, "Gd": 0.0}, "lowest_empty_state_shares": {"O": 0.13, "Si": 0.0, "Hf": 0.87, "Ba": 0.0, "Gd": 0.0}, "threshold_shift_V": 0.582, "largest_force_left_eV_per_angstrom": 0.157, "dopants": {"Ba": {"effective_coordination_number": 5.33, "oxygen_bond_angstrom": 2.716, "share_of_its_oxygens_on_Si": 0.52, "share_of_its_oxygens_on_Hf": 0.6}, "Gd": {"effective_coordination_number": 4.89, "oxygen_bond_angstrom": 2.252, "share_of_its_oxygens_on_Si": 0.55, "share_of_its_oxygens_on_Hf": 0.45}}, "Si_O_Si_bridges": 42, "oxygens_on_one_Si": 12, "O_O_bonds": 0}, "structure_from_the_learned_potentials": {"cell_angstrom": [10.5, 10.5, 29.0], "elements": "O O O O O Si Si O O O O O O O Si O O Si O O O Si Si Si Si O O Si O O O Si O Si O O O O O O O Si O O O Si O Si O O Si Si O O Si O Si O O Si Si O O O Si O Si O O Si O Si Hf Hf Hf Hf Hf O O O O Hf O O Hf O Hf Hf Hf O O O O Hf O Hf O O O O O O O O O O O O O O O Hf Hf O Hf O Hf O O O Hf O Hf O O O O Hf O Hf O Hf Hf Hf O O O O O O O O O Hf Ba Ba O O O Ba O Ba O O O Ba Ba Gd O Gd O", "tags": "11101111001111100001111010001011000001101101100001000001001011000110000121212121212221212211122211122221221121121221221211112211111121221221221111111111111111111", "positions_angstrom": [[3.261, 9.134, 12.977], [2.015, 7.39, 10.017], [2.288, 4.768, 9.759], [6.349, 4.383, 5.515], [6.784, 8.898, 9.161], [2.706, 6.081, 10.631], [2.084, 6.054, 13.691], [4.273, 6.38, 10.546], [3.03, 7.819, 5.868], [0.044, 4.913, 8.246], [10.485, 0.479, 9.562], [9.178, 8.528, 17.334], [7.666, 9.68, 11.783], [6.222, 4.869, 11.242], [3.619, 9.962, 11.667], [4.617, 9.996, 6.036], [5.6, 1.878, 5.522], [1.66, 4.864, 8.302], [2.139, 3.711, 7.27], [2.089, 5.834, 12.069], [6.506, 7.437, 11.327], [5.51, 3.412, 11.458], [2.421, 8.718, 9.161], [7.954, 4.515, 5.78], [5.869, 6.217, 10.454], [3.749, 8.804, 8.217], [10.024, 2.492, 7.201], [2.183, 3.877, 5.649], [5.899, 2.608, 10.065], [4.959, 3.397, 7.595], [2.594, 9.757, 10.396], [8.71, 9.05, 15.842], [3.728, 3.622, 5.219], [8.817, 10.15, 5.916], [9.662, 0.844, 5.184], [1.021, 2.878, 5.054], [1.15, 9.013, 8.214], [3.84, 3.512, 11.423], [6.409, 6.339, 8.945], [2.187, 6.271, 7.707], [1.078, 7.296, 14.024], [2.997, 2.229, 10.814], [5.723, 0.973, 7.994], [9.601, 8.536, 9.763], [5.143, 9.668, 11.145], [6.803, 7.678, 8.067], [1.872, 5.429, 5.24], [10.202, 9.527, 8.698], [5.679, 7.827, 6.898], [3.449, 1.078, 11.867], [5.149, 3.364, 5.967], [10.038, 2.383, 5.573], [9.385, 9.998, 7.417], [8.171, 4.303, 7.395], [5.798, 0.552, 6.412], [3.525, 1.94, 9.301], [9.48, 3.697, 8.143], [8.848, 3.365, 5.033], [9.684, 1.668, 11.886], [4.233, 8.568, 6.702], [6.611, 9.024, 10.794], [9.463, 2.996, 9.619], [7.244, 10.468, 6.032], [8.555, 5.945, 5.263], [9.135, 7.288, 5.982], [1.36, 2.422, 10.871], [5.035, 2.235, 8.742], [8.223, 7.359, 7.341], [0.26, 7.228, 6.16], [1.817, 6.752, 6.196], [8.934, 8.699, 5.181], [10.318, 1.825, 10.41], [1.031, 1.338, 23.53], [4.343, 4.808, 19.639], [3.625, 3.088, 22.445], [2.132, 7.081, 18.653], [8.874, 6.588, 22.422], [3.628, 2.98, 20.306], [2.509, 4.837, 22.15], [7.11, 8.478, 19.286], [7.754, 4.839, 22.138], [5.138, 1.475, 19.763], [4.996, 3.092, 23.919], [7.438, 10.083, 23.955], [6.29, 1.337, 23.542], [9.207, 10.119, 20.219], [3.626, 6.59, 22.443], [0.493, 1.059, 15.955], [8.872, 10.088, 22.421], [2.182, 3.086, 23.966], [3.938, 8.457, 18.326], [8.666, 4.819, 18.33], [8.774, 6.427, 20.372], [6.291, 4.838, 23.539], [10.24, 3.088, 23.897], [1.035, 4.836, 23.532], [1.736, 2.588, 16.653], [5.963, 6.095, 19.457], [0.369, 3.232, 18.915], [5.035, 1.344, 21.96], [5.036, 8.338, 21.959], [7.439, 6.588, 23.953], [2.181, 6.589, 23.959], [4.186, 10.117, 20.267], [7.755, 8.338, 22.135], [10.283, 1.342, 21.94], [8.867, 3.181, 20.357], [1.571, 1.128, 19.43], [10.283, 8.342, 21.942], [1.569, 1.347, 14.263], [1.912, 10.176, 16.713], [6.292, 8.336, 23.537], [9.108, 8.315, 19.298], [7.439, 3.089, 23.955], [1.034, 8.339, 23.53], [9.624, 2.391, 14.997], [3.624, 10.091, 22.442], [4.995, 10.091, 23.914], [5.753, 1.746, 15.719], [2.18, 10.089, 23.963], [2.623, 10.11, 18.582], [6.059, 3.404, 19.593], [7.46, 4.821, 19.861], [6.449, 0.75, 18.513], [10.242, 6.589, 23.897], [4.995, 6.59, 23.919], [1.339, 8.793, 19.295], [5.254, 8.149, 19.815], [0.105, 6.664, 18.731], [2.332, 2.938, 18.448], [3.91, 4.199, 17.84], [10.416, 4.949, 19.734], [8.872, 3.089, 22.422], [10.097, 1.402, 19.642], [2.507, 1.341, 22.147], [10.283, 4.837, 21.944], [3.557, 6.375, 14.286], [2.51, 8.342, 22.149], [5.033, 4.843, 21.959], [2.005, 5.037, 19.337], [10.239, 10.094, 23.896], [7.754, 1.338, 22.144], [3.902, 1.285, 18.137], [5.634, 0.126, 16.699], [5.821, 7.727, 13.979], [7.572, 1.12, 13.491], [5.951, 2.838, 12.852], [1.431, 4.644, 14.22], [3.683, 6.71, 20.277], [10.214, 6.14, 16.062], [4.622, 9.299, 15.642], [3.772, 3.263, 15.033], [9.756, 1.101, 17.724], [8.352, 7.751, 14.944], [7.385, 10.02, 15.932], [10.227, 8.87, 12.1], [7.878, 2.656, 17.025], [2.586, 8.641, 15.166], [2.015, 7.13, 16.74], [0.478, 2.809, 13.34], [9.906, 9.931, 15.155]]}, "structure_after_r2SCAN": {"cell_angstrom": [10.5, 10.5, 29.0], "elements": "O O O O O Si Si O O O O O O O Si O O Si O O O Si Si Si Si O O Si O O O Si O Si O O O O O O O Si O O O Si O Si O O Si Si O O Si O Si O O Si Si O O O Si O Si O O Si O Si Hf Hf Hf Hf Hf O O O O Hf O O Hf O Hf Hf Hf O O O O Hf O Hf O O O O O O O O O O O O O O O Hf Hf O Hf O Hf O O O Hf O Hf O O O O Hf O Hf O Hf Hf Hf O O O O O O O O O Hf Ba Ba O O O Ba O Ba O O O Ba Ba Gd O Gd O", "tags": "11101111001111100001111010001011000001101101100001000001001011000110000121212121212221212211122211122221221121121221221211112211111121221221221111111111111111111", "positions_angstrom": [[3.335, 9.081, 12.904], [2.023, 7.389, 10.028], [2.307, 4.745, 9.742], [6.349, 4.383, 5.515], [6.807, 8.901, 9.148], [2.708, 6.059, 10.615], [2.174, 5.962, 13.651], [4.271, 6.356, 10.511], [3.03, 7.819, 5.868], [0.044, 4.913, 8.246], [10.506, 0.484, 9.525], [9.333, 8.388, 17.221], [7.71, 9.622, 11.792], [6.229, 4.874, 11.235], [3.666, 9.959, 11.624], [4.617, 9.996, 6.036], [5.6, 1.878, 5.522], [1.66, 4.864, 8.302], [2.139, 3.711, 7.27], [2.094, 5.742, 12.037], [6.477, 7.445, 11.306], [5.532, 3.411, 11.446], [2.42, 8.715, 9.157], [7.954, 4.515, 5.78], [5.863, 6.214, 10.436], [3.749, 8.804, 8.217], [10.024, 2.492, 7.201], [2.183, 3.877, 5.649], [5.914, 2.608, 10.056], [4.959, 3.397, 7.595], [2.615, 9.766, 10.376], [8.824, 8.909, 15.741], [3.728, 3.622, 5.219], [8.817, 10.15, 5.916], [9.662, 0.844, 5.184], [1.021, 2.878, 5.054], [1.15, 9.013, 8.214], [3.861, 3.492, 11.431], [6.411, 6.335, 8.933], [2.187, 6.271, 7.707], [1.144, 7.186, 13.982], [3.014, 2.217, 10.803], [5.723, 0.973, 7.994], [9.606, 8.545, 9.772], [5.192, 9.738, 11.08], [6.803, 7.678, 8.067], [1.872, 5.429, 5.24], [10.202, 9.527, 8.698], [5.679, 7.827, 6.898], [3.47, 1.071, 11.864], [5.149, 3.364, 5.967], [10.038, 2.383, 5.573], [9.385, 9.998, 7.417], [8.171, 4.303, 7.395], [5.798, 0.552, 6.412], [3.538, 1.932, 9.295], [9.48, 3.697, 8.143], [8.848, 3.365, 5.033], [9.697, 1.634, 11.858], [4.233, 8.568, 6.702], [6.638, 9.026, 10.779], [9.473, 2.995, 9.618], [7.244, 10.468, 6.032], [8.555, 5.945, 5.263], [9.135, 7.288, 5.982], [1.379, 2.392, 10.843], [5.042, 2.235, 8.735], [8.223, 7.359, 7.341], [0.26, 7.228, 6.16], [1.817, 6.752, 6.196], [8.934, 8.699, 5.181], [10.328, 1.813, 10.385], [1.23, 1.16, 23.349], [4.512, 4.623, 19.459], [3.825, 2.91, 22.264], [2.277, 6.909, 18.527], [9.073, 6.41, 22.241], [3.801, 2.801, 20.132], [2.708, 4.659, 21.969], [7.269, 8.297, 19.156], [7.953, 4.661, 21.956], [5.304, 1.304, 19.612], [5.195, 2.914, 23.738], [7.638, 9.904, 23.774], [6.49, 1.159, 23.36], [9.383, 9.952, 20.071], [3.826, 6.412, 22.262], [0.605, 0.903, 15.844], [9.071, 9.91, 22.24], [2.382, 2.908, 23.786], [4.068, 8.269, 18.185], [8.818, 4.667, 18.187], [8.928, 6.249, 20.215], [6.49, 4.66, 23.358], [10.44, 2.91, 23.716], [1.234, 4.658, 23.351], [1.907, 2.389, 16.507], [6.119, 5.918, 19.264], [0.536, 3.047, 18.747], [5.235, 1.166, 21.779], [5.235, 8.16, 21.778], [7.639, 6.41, 23.772], [2.38, 6.41, 23.778], [4.352, 9.94, 20.107], [7.954, 8.159, 21.954], [10.482, 1.164, 21.76], [9.053, 3.016, 20.187], [1.753, 0.968, 19.276], [10.483, 8.164, 21.761], [1.591, 1.166, 14.119], [1.995, 10.037, 16.62], [6.491, 8.158, 23.356], [9.278, 8.149, 19.165], [7.638, 2.911, 23.774], [1.234, 8.161, 23.349], [9.736, 2.294, 14.977], [3.823, 9.913, 22.261], [5.194, 9.913, 23.733], [5.909, 1.631, 15.608], [2.379, 9.911, 23.782], [2.776, 9.93, 18.446], [6.228, 3.234, 19.447], [7.614, 4.669, 19.715], [6.634, 0.603, 18.4], [10.441, 6.411, 23.716], [5.194, 6.412, 23.738], [1.488, 8.637, 19.153], [5.413, 7.965, 19.643], [0.26, 6.51, 18.633], [2.49, 2.763, 18.283], [4.079, 4.008, 17.679], [10.573, 4.758, 19.564], [9.071, 2.911, 22.241], [10.286, 1.231, 19.494], [2.707, 1.162, 21.966], [10.482, 4.658, 21.763], [3.663, 6.332, 14.17], [2.709, 8.164, 21.968], [5.233, 4.665, 21.778], [2.156, 4.851, 19.163], [10.438, 9.916, 23.715], [7.954, 1.16, 21.963], [4.097, 1.073, 17.97], [5.748, 0.032, 16.608], [5.974, 7.64, 13.962], [7.63, 1.057, 13.435], [5.997, 2.841, 12.84], [1.571, 4.554, 14.232], [3.857, 6.521, 20.115], [10.312, 5.978, 15.97], [4.738, 9.23, 15.556], [3.91, 3.074, 14.824], [9.902, 0.918, 17.606], [8.479, 7.594, 14.859], [7.488, 9.858, 15.845], [10.32, 8.821, 12.106], [8.033, 2.501, 16.952], [2.689, 8.535, 15.057], [2.139, 6.945, 16.639], [0.548, 2.764, 13.297], [9.997, 9.806, 15.031]]}, "run_times": ["melt and quench of 2 cells with the learned potential PET-MAD, 64 runs (161 atoms): 1,948 to 7,378 s each on 4 vCPUs (AMD EPYC, Intel Xeon).", "r²SCAN relaxation in VASP, 126 runs (161 atoms): 1,208 to 7,001 s each on 16 vCPUs (AMD EPYC, Intel Xeon).", "HSE06 single point in VASP, 4 runs (161 atoms): 1,937 to 2,268 s each on 16 vCPUs (AMD EPYC)."]}